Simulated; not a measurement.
{"formula": "Ca4GeN4", "space_group": "P-1", "property": "spin–orbit splittings at the band edges", "method": {"name": "r²SCAN with spin–orbit coupling", "program": "dft", "known_error": "In our tests on 11 semiconductors with no atom heavier than tellurium, r²SCAN's split-off energies were typically 5% under the measured ones (in Carrier and Wei, arXiv:cond-mat/0403409), while its gaps are usually too narrow, and its spin splittings have had only one test against measurement (Sakano et al., arXiv:1205.3005)."}, "notes": ["The bands, and so the gap, were made self-consistent with spin–orbit coupling, with no atom moved.", "The crystal has an inversion, which with time reversal keeps every level twofold, so no band's spins are split.", "Coordinates of k are in the reciprocal axes of the conventional cell.", "The remaining notes are on the crystal's structure and ground state.", "The gap in r²SCAN is typically 20 to 30% too narrow, by our tests."], "caution": "The crystal's structure or ground state is in some doubt; see the notes after the results.", "structure": {"cell": {"a": 5.884, "b": 6.026, "c": 8.759, "alpha": 71.83, "beta": 80.01, "gamma": 68.28}, "sites": [["Ca", "2i", 0.2183, 0.4362, 0.3299], ["Ca", "2i", 0.2328, 0.9558, 0.1095], ["Ca", "2i", 0.2676, 0.7813, 0.5197], ["Ca", "2i", 0.2719, 0.5088, 0.9317], ["Ge", "2i", 0.279, 0.1535, 0.7478], ["N", "2i", 0.0233, 0.2923, 0.8944], ["N", "2i", 0.1008, 0.1718, 0.5815], ["N", "2i", 0.4721, 0.3666, 0.6937], ["N", "2i", 0.4867, 0.8296, 0.855]], "relaxed_in": "r²SCAN", "starting_structure": "a calculated one from the Open Quantum Materials Database"}, "values": {"r²SCAN_gap_without_the_coupling_eV": 1.95, "r²SCAN_gap_with_the_coupling_eV": 1.95, "valence_top_at": "zone-boundary point k = (0.5, 0.5, 0)", "conduction_bottom_at": "Γ", "valence_spin_splitting_meV": 0, "valence_spin_splitting_coefficient_α_eV_Å": 0, "conduction_spin_splitting_meV": 0, "conduction_spin_splitting_coefficient_α_eV_Å": 0}, "ground_state": {"method": "r²SCAN", "program": "dft", "energy_above_hull_meV_per_atom": 16, "magnetic_order": "none"}, "notes_on_the_results": {"notes": ["Without the coupling, neither edge is a threefold level that lies clear of the other bands, so no split-off energy is given.", "The remaining notes are on the crystal's structure and ground state.", "The crystal lies 16 meV per atom above another structure of this formula, one from the Materials Project in space group P2_1/c."]}, "run_times": {"this_property": ["r²SCAN+SOC single point with band energies (18 atoms, 32 k-points, with a search for the band edges over many further k-points): 26 s on 16 vCPUs (AMD EPYC)."]}}